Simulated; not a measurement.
{"formula": "SrMgF4", "space_group": "I4_1/a", "property": "effective masses", "method": {"name": "r²SCAN without spin–orbit coupling or phonons, as the bare bands' conductivity masses, averaged over each edge's carriers at 300 K", "program": "The DFT code and BoltzTraP2 26.3.1", "known_error": "We have no test on bands as narrow as its holes', whose masses depend strongly on the functional, and whose real carriers often hop as small polarons, while in our tests the electrons' masses of 12 semiconductors were 8% off HSE06's."}, "notes": ["A carrier's mass is the harmonic mean over directions.", "The distance to the next band is the least at one k-point, among the states within 0.1 eV of the edge.", "Coordinates of k are in the reciprocal axes of the conventional cell.", "The remaining notes are on the crystal's structure and ground state.", "The gap of a halide in r²SCAN is typically 25 to 35% too narrow, by our tests."], "caution": "The crystal's structure or ground state is in some doubt; see the notes after the results.", "values": {"electron_mass_mₑ": 0.54, "electron_masses_by_direction_mₑ": {"in the ab plane": 0.54, "along c": 0.55}, "electron_density_of_states_mass_mₑ": 0.54, "effective_density_of_conduction_states_at_300_K_per_cm3": 9.9e+18, "conduction_bottom_at": "Γ", "distance_to_the_next_conduction_band_eV": 2.45, "hole_mass_mₑ": 13, "hole_masses_by_direction_mₑ": {"in the ab plane": 11, "along c": 20}, "hole_density_of_states_mass_mₑ": 25, "effective_density_of_valence_states_at_300_K_per_cm3": 3.1e+21, "valence_top_at": "zone-boundary point k = (0, 0, 1)", "distance_to_the_next_valence_band_eV": 0.0}, "structure": {"origin_choice": 2, "cell": {"a": 5.425, "c": 11.527}, "sites": [["Sr", "4a", 0, 0.25, 0.125], ["Mg", "4b", 0, 0.25, 0.625], ["F", "16f", 0.166, 0.0026, 0.7108]], "relaxed_in": "r²SCAN", "starting_structure": "a calculated one from the Alexandria database"}, "ground_state": {"method": "r²SCAN", "program": "dft", "energy_above_hull_meV_per_atom": 65, "magnetic_order": "none"}, "notes_on_the_results": {"notes": ["The valence band comes within 0.02 eV of its top at Γ too.", "Two bands meet at the valence top, to within 5 meV.", "The remaining notes are on the crystal's structure and ground state.", "Another structure of this formula, a measured one (COD 2012071) in space group P2_1, lies 49 meV per atom below the crystal."]}, "run_times": {"this_property": ["r²SCAN single point with band energies, 2 runs (12 atoms, 75 k-points): 11 s (bands at 1 k-point) and 15 s (bands at 67 k-points) on 4 vCPUs (Intel Xeon).", "r²SCAN single point with band energies, 4 runs (12 atoms, 75 k-points): from 5 s to 13 s (both of those: bands at 320 k-points) on 16 vCPUs, summing to 38 s.", "BoltzTraP2, band interpolation and Boltzmann transport (12 atoms, 9 bands, 447 irreducible k-points): 8 s on 4 vCPUs (AMD EPYC).", "Together these used 12 vCPU-minutes."]}}